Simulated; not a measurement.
{"formula": "K2Li2CeS4", "space_group": "C2/m", "property": "spin–orbit splittings at the band edges", "method": {"name": "r²SCAN with spin–orbit coupling", "program": "dft", "known_error": "In our tests on 11 semiconductors with no atom heavier than tellurium, r²SCAN's split-off energies were typically 5% under the measured ones (in Carrier and Wei, arXiv:cond-mat/0403409), while its gaps are usually too narrow, and its spin splittings have had only one test against measurement (Sakano et al., arXiv:1205.3005)."}, "notes": ["The bands, and so the gap, were made self-consistent with spin–orbit coupling, with no atom moved.", "The crystal has an inversion, which with time reversal keeps every level twofold, so no band's spins are split.", "Coordinates of k are in the reciprocal axes of the conventional cell.", "The remaining notes are on the crystal's structure and ground state.", "r²SCAN leaves the 4f electron of trivalent Ce at the Fermi level, which can make an insulator a metal. A partly filled 4f shell has several states in r²SCAN, and a calculation can end in one that is up to 0.1 eV per atom above the lowest.", "The gap in r²SCAN is typically 20 to 30% too narrow, by our tests."], "caution": "The crystal's structure or ground state is in some doubt; see the notes after the results.", "structure": {"cell": {"a": 14.785, "b": 4.111, "c": 7.446, "beta": 110.44}, "sites": [["K", "4i", 0.1384, 0, 0.5623], ["Li", "4i", 0.3173, 0, 0.01], ["Ce", "2a", 0, 0, 0], ["S", "4i", 0.1963, 0, 0.1691], ["S", "4i", 0.4826, 0, 0.2323]], "relaxed_in": "r²SCAN", "starting_structure": "a calculated one from the Alexandria database"}, "values": {"r²SCAN_gap_without_the_coupling_eV": 1.33, "r²SCAN_gap_with_the_coupling_eV": 1.23, "valence_top_at": "zone-boundary point k = (1, 0, 0)", "conduction_bottom_at": "near k = (0.39, 0.5, −0.03)", "valence_spin_splitting_meV": 0, "valence_spin_splitting_coefficient_α_eV_Å": 0, "conduction_spin_splitting_meV": 0, "conduction_spin_splitting_coefficient_α_eV_Å": 0}, "ground_state": {"method": "r²SCAN", "program": "dft", "energy_above_hull_meV_per_atom": 7, "magnetic_order": "none"}, "notes_on_the_results": {"notes": ["Without the coupling, neither edge is a threefold level that lies clear of the other bands, so no split-off energy is given.", "The remaining notes are on the crystal's structure and ground state.", "Its Ce comes out tetravalent, with no moment, which is doubtful in a compound without N, O, F or Cl: in our tests Ce was trivalent in all 30 such compounds that had a gap and a measured structure, though most of their formulas ask for that. So the real crystal, if it exists, may have moments on Ce, and then a narrower gap or none, whatever the method's usual error."]}, "run_times": {"this_property": ["r²SCAN+SOC single point with band energies (9 atoms, 48 k-points, with a search for the band edges over many further k-points): 12 s on 16 vCPUs (Intel Xeon)."]}}